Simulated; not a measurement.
{"formula": "LiMn2SbO6", "space_group": "R3", "property": "Mössbauer parameters", "of": {"nucleus": "121Sb"}, "method": {"name": "r²SCAN", "program": "dft", "known_error": "In our tests its isomer shifts missed 16 measured ones by 0.5 mm/s on average, and its quadrupole couplings missed 83 measured ones of various elements, three of them Sb's, by 10% in the median."}, "notes": ["The parameters are for atoms at rest. Velocities are for the γ ray of 37.13 keV. They are calculated without the U, on the structure and in the magnetic order that r²SCAN+U gave. The coupling is eQVzz, for the ground level's tabulated quadrupole moment Q of −543 mb (Stone, IAEA, INDC(NDS)-0833, 2021).", "The hyperfine field rests on the calculated magnetic order, leaves out its orbital and dipolar parts, and isn't given as a value. At Sb in Pd₂MnSb it was 15% too large (Phys. Rev. C 13, OSTI 7362589).", "The isomer shift is against InSb, from the density at the nucleus by a straight line that is fitted to the measured shifts of 16 sites. In our tests that line put InSb itself at +0.47 mm/s, and not at zero. How well it ranks similar crystals hasn't been tested.", "Spin–orbit coupling is left out, which can move the gradients at and beside Sb. In our tests it moved some heavy elements' by next to nothing, and Bi's in Bi₂Se₃ by over half.", "The gradients are those of the magnetic state, whose order, uneven filling of the orbitals or slight distortion can give a site a gradient or an asymmetry that the structure's symmetry forbids.", "The remaining notes are on the crystal's structure and ground state.", "In our tests on oxides, the gap in r²SCAN with a U missed measured ones by 0.5 eV on average, and was about as often too wide as too narrow.", "r²SCAN+U can choose the wrong magnetic order, or give one to a crystal that really has none."], "values": {"sites": {"Sb": {"isomer_shift_mm_per_s": 7.5, "quadrupole_coupling_mm_per_s": -1.37, "Vzz_1e21_V_per_m2": 3.12, "asymmetry": 0, "Vzz_axis": "along c", "contact_hyperfine_field_T": null}}}, "structure": {"cell": {"a": 5.101, "c": 14.406}, "sites": [["Li", "3a", 0, 0, 0], ["Mn", "3a", 0, 0, 0.2118], ["Mn", "3a", 0, 0, 0.728], ["Sb", "3a", 0, 0, 0.5271], ["O", "9b", 0.0165, 0.3101, 0.1282], ["O", "9b", 0.0442, 0.7033, 0.2805]], "relaxed_in": "r²SCAN+U (U = 1.7 eV on Mn)", "starting_structure": "a calculated one from the Alexandria database"}, "ground_state": {"method": "r²SCAN+U", "program": "dft", "energy_above_hull_meV_per_atom": 42, "magnetic_order": "ferromagnetic"}, "notes_on_the_results": {"notes": ["At Sb the calculation gives a contact hyperfine field of +44.7 T, counted as positive along the crystal's net spin moment.", "By Löwdin's projections, Sb's valence shell holds 1.01 s and 1.80 p electrons, of which the p orbital along the axis of Vzz holds 0.60 electrons, and the two across it 0.60 each on average. These counts move charge from anions to cations, so they compare only between sites with like neighbours, and to about 0.03 electron. In our tests an imbalance of under 0.2 electron followed the gradient poorly. In a few test crystals an s electron was worth about −19 mm/s of shift, and a p electron +1."]}, "run_times": {"this_property": ["r²SCAN single point (10 atoms, 98 k-points, spin-polarised): 18 s on 4 vCPUs (Intel Xeon).", "r²SCAN single point (10 atoms, 432 k-points, spin-polarised): 21 s on 16 vCPUs (Intel Xeon).", "r²SCAN single point with electric field gradients (10 atoms, 432 k-points, spin-polarised): 27 s on 16 vCPUs (Intel Xeon).", "r²SCAN single point (10 atoms, 432 k-points, spin-polarised): 25 s on 16 vCPUs (Intel Xeon).", "Together these used 21 vCPU-minutes."]}}